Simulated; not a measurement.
{"formula": "Sc2O2S", "space_group": "P6_3/mmc", "property": "point defect", "of": {"defect": "F on S's site"}, "method": {"name": "r²SCAN supercell at one k-point, searched from several starting structures in PBEsol, corrected for its size, and set against HSE06's band edges", "program": "VASP 6.6.1, with our DFT code for the band edges and the permittivity, and pydefect 0.10.1 for the correction", "known_error": "Twenty donors' levels were 0.15 eV from measured ones on average, but the seven deeper than 0.1 eV were 0.4 off and the worst 1.4; formation energies were 0.5 eV off for Schottky and Frenkel pairs, nearly all in halides, and a like calculation of neutral oxygen vacancies was 0.8 eV off."}, "notes": ["Charges from +1 to −1 were calculated, in a supercell of 90 atoms whose images lie 10.6 Å apart. There, at one mean-value k-point, away from Γ, VASP relaxed eleven defect structures with PBEsol, and then, with r²SCAN, the best at each charge that the defect held. A relaxation stops, often at its first step in the second functional, once it is predicted to gain under 4 meV more in the first or 8 meV in the second, and that gain is counted. One that runs out of steps may have up to 50 meV left. The size correction (after Kumagai and Oba) uses a static permittivity of 15.2 to 19.6 by axis.", "The remaining notes are on the crystal's structure and ground state.", "The gap in r²SCAN is typically 20 to 30% too narrow, by our tests."], "caution": "Some of these results are doubtful; see the notes after them.", "structure": {"cell": {"a": 3.528, "c": 12.543}, "sites": [["Sc", "4f", "1/3", "2/3", 0.1065], ["O", "4f", "1/3", "2/3", 0.5652], ["S", "2b", 0, 0, 0.25]], "relaxed_in": "r²SCAN", "starting_structure": "a measured one from the Crystallography Open Database"}, "values": {"host_band_gap_eV": 3.18, "stable_charges": [1, 0], "further_charges_may_be_stable": true, "transition_levels": [{"charges": "+1/0", "above_valence_band_eV": null, "below_conduction_band_eV": null}], "formation_energy_with_fermi_level_at_valence_band_top_eV": {"+1": -1.53, "0": null}, "formation_energy_with_fermi_level_in_mid_gap_eV": 0.06, "growth_for_these_energies": {"favours_the_defect": "most", "chemical_potentials_from_elements_at_0_K_eV": {"F": -5.35, "S": -2.93}, "in_equilibrium_with": ["solid Sc₂O₃ from the Materials Project", "solid Sc₅S₆ from Alexandria", "solid ScOF from the Materials Project"]}}, "ground_state": {"method": "r²SCAN", "program": "our DFT code", "energy_above_hull_meV_per_atom": 0, "magnetic_order": "none"}, "notes_on_the_results": {"notes": ["Aligned by the mean electrostatic potential, HSE06's valence-band top lies 0.35 eV below r²SCAN's, and its conduction-band bottom 0.47 eV above r²SCAN's, whose gap is 2.36 eV with the supercell's settings. Unless it is said below, a deep level stays put while those edges move, so its depth changes by that edge's shift.", "The level (+1/0) isn't settled: at a charge of 0, the search for a trapped electron found only one that has at most a quarter of its orbital on any one atom, and whose depth this method can't give. It isn't known whether the defect can turn negative.", "At a charge of +1, it has 3 Sc at 2.34 Å and 3 O at 2.67 Å, where S had 6 Sc at 2.72 Å and 6 O at 3.09 Å (of which 3 Sc are now 3.26 Å away and 3 O are now 3.48 Å away), and lies 0.6 Å off the site.", "At a charge of −1 the extra electrons spread widely from each of the search's usual starting structures that settled in PBEsol, whose conduction band lies too low. So four distorted starting structures were relaxed again at a k-point where that band lies 0.45 eV higher. None gave a settled structure with those electrons localised in the gap. A DX centre isn't ruled out.", "These further numbers aren't settled. At a charge of 0 the search for a trapped electron found one that is bound by 0.13 eV, but only 13% of it lies on its leading atom. The distortion that traps the electron costs 0.45 eV, so that its light would peak at 2.60 eV.", "These numbers aren't settled, and are only for information. With the Fermi level at the valence-band top, the formation energy came out at 1.62 eV or less at a charge of 0. A bound isn't a run's energy, but that of the next charge with a weakly bound carrier added.", "F₂ and O₂ are taken as no richer than at 1000 K and 1 bar, and all else is at 0 K. With the Fermi level less than 1.53 eV above the valence-band top its energy is below zero, so it would form until it had pushed the Fermi level back.", "Only the nearest neighbours are listed, so longer bonds may be left out. HSE06 often makes so wide a gap too narrow, by a few tenths of an eV or, in the widest, by over 2 eV, so levels may lie further from one edge or both than is given, and one just inside the true gap may be missed. The edges' error also passes into the formation energies of charged states, and of those with a shallow or localised carrier."]}, "run_times": {"this_property": ["Our DFT code, r²SCAN single point (10 atoms, 98 k-points): 7 s on 4 vCPUs (AMD EPYC).", "Our DFT code, HSE06 single point with band energies (10 atoms, 98 k-points, bands at 1 k-point): 37 s on 16 vCPUs (AMD EPYC).", "Our DFT code, r²SCAN single point with band energies (10 atoms, 192 k-points, bands at 4 k-points): 7 s on 4 vCPUs (AMD EPYC).", "Our DFT code, r²SCAN DFPT Γ-point phonons, permittivity and Born charges with their ground state (10 atoms, 98 k-points, further k-points of its own for the field's response): 21 s on 16 vCPUs (AMD EPYC).", "pydefect, finite-size charge corrections, 16 runs: 2 to 3 s each on 4 vCPUs (AMD EPYC), summing to 37 s.", "Its runs, timed or not, include those on the perfect crystal, and any on an element, but not those behind its hull of competing phases."]}}